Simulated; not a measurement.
{"film": "amorphous In–Ga–Zn oxide (In:Ga:Zn = 2:1:1)", "defect": "one added H", "series": "Added H atoms in amorphous In–Ga–Zn oxide (In:Ga:Zn = 2:1:1), from site to site", "method": "Plane-wave PAW DFT in our DFT code, at the one k-point (¼, ¼, ¼) and at the film's own fixed lattice. r²SCAN found the structures, with the middle of a smooth cutoff at 330 eV in the searches and then at 540 eV. HSE06, DD-PBE0 and HISS are single points at those structures, at 510 eV. DD-PBE0 has 1/ε∞ = 0.267 of exact exchange, by the film's calculated ε∞, and HISS is a double range-separated hybrid. An even number of electrons was relaxed without spin, and then tested for a lower magnetic state in r²SCAN, but in the hybrids only at saddles with a narrow gap. \"HSE06, relaxed\" is no single point, but has each structure converged again in HSE06. At each charge DFT relaxed starting structures about the site, and for a full shell that stayed there a learned potential proposed more. The lowest form at the site was taken, which needn't be the lowest in the cell. Where hops were searched, it then settled, step by step, into any lower minimum that it reaches with its electrons kept, either over less than 0.2 eV or, if that minimum is no hop away, by a way no higher than its lowest hop. Values are for the settled form unless they say otherwise. H was searched throughout one sphere, of radius 3.5 Å about an O, so its forms lie at different places. At +1 it's a hydroxyl. At −1 it was searched as H⁻ on metal, and separately as a hydroxyl beside two electrons that metals trap within 4.2 Å of the H, and a level takes the lower of those in each method unless it says otherwise. That second search mostly began by drawing two metals together as the O between them made way. It had no learned potential, hops or settling, so how fast its form arises is unknown, and charge 0 wasn't started from it. A formation energy has the Fermi level at the conduction edge, counts O from ½O₂ and H from ½H₂ at rest, and has Kumagai and Oba's correction for a charge's images. A level (q/q′) is the Fermi level at which those charges tie. Levels are counted from the same method's conduction edge in the perfect cell, with its atoms at rest, so a negative one is in the gap and a positive one in the band. That edge is at Γ, from a 2×2×2 mesh. Electrons that spread over more than a quarter of the atoms are the band's, and give no value. Atoms' shares and charges, lengths and harmonic wavenumbers are r²SCAN's. A free energy adds the ideal gas and three modes for each atom that comes or goes, and no other change in the film's vibrations or edges. To see whether the glass itself had relaxed, each full shell's form was undone, with any missing O put back in the best of up to 25 holes. A form one hop away wasn't, and may include such a gain. It's the end of one of the lowest few hops, and others may end lower. In, Ga and Zn count as bonded to O within 2.65, 2.35 and 2.5 Å, and to H within 2.45, 2.2 and 2.25. A bond to O is broken or made if it passes that by 0.15 Å on both sides. Coordinates are in Å from the O, the vacant site, the H or the middle of two H.", "film's_making": "The film is modelled by 8 cubic, periodic and stoichiometric cells of 171 atoms, with no surface and no hydrogen of their own. A learned potential cooled each from a melt, at 10 K/ps from 1,900 to 700 K, at no pressure. r²SCAN relaxed the cells to zero pressure, though a cube keeps a shear stress of about 1 GPa, and aged them: it put a vacancy (neutral, and +2) or a proton at each O, or a hydride beside each metal atom, relaxed, undid that and relaxed again, and kept any form that was over 0.04 eV lower with no O–O or metal–metal bond. A wider search can still find lower ones. A sputtered or ALD film isn't made so, and its structure may differ.", "known_errors": "At 34 sites r²SCAN's search was repeated with twice the effort and another seed. Of their 60 forms, 49 kept their energy within 0.05 eV. Seven came out lower, by up to 0.4 eV (about 30% of r²SCAN's gap), and four higher, by up to 0.75. Forms in five compositions were relaxed again in cells eight times as large, in r²SCAN at the lower cutoff and with no new search. Some bare vacancies then gave their electrons to the band, and fell by 0.4 to 1.5 eV (30% of r²SCAN's gap or more), so the small cell can hold forms that a film wouldn't. They were all three neutral ones whose filled level lay within 0.3 eV of the conduction edge, three of 13 from there to 0.7, and seven of nine at +1 within 0.6, but none of 13 deeper forms. With electrons kept at the defect, 39 levels moved by 0.05 eV (root mean square; 4% of that gap), and 81 formation energies by 0.06, but 20 others, in which more than five atoms move over 0.5 Å, by 0.18 (15%). At the same structures, 16 r²SCAN levels differed in VASP by 0.04 eV, and 40 formation energies by 0.07 (root mean squares; 3 and 5% of the gap). From each method's conduction edge, 29 levels lay on average 0.57 eV higher in r²SCAN than in the RPA with G₀W₀'s edge, and 0.40 higher in HSE06 (19 and 14% of G₀W₀'s gap). DD-PBE0's and HISS's differed from the RPA's by 2 and 5% of it (root mean squares), though their gaps are 17% wider. Those tests were made before the hydroxyl was searched at −1. With about twice the starts its energy stayed within 0.05 eV at 17 of 24 sites, fell at six, by up to 0.3 eV (about 25% of r²SCAN's gap), and rose at one, by 0.4. A site then also starts from the whole cell's other minima, which lowered about one in eight, by a median of 0.3 eV and up to 1.2. Others may be missed by as much. In cells eight times as large, 20 forms with two electrons trapped beside one H were relaxed again too. Five of the nine whose filled level lay over r²SCAN's conduction edge or within 0.3 eV of it gave them to the band, but none of 11 deeper ones. With their electrons kept, their levels moved by 0.05 eV (root mean square; 3% of r²SCAN's gap). With the hydroxyl, 13 r²SCAN levels differed in VASP by 0.02 eV (2% of the gap), and 11 lay on average 0.57 eV over the RPA's, HSE06's 0.36 over, DD-PBE0's 0.04 under and HISS's 0.06 over (19, 12, 1 and 2% of G₀W₀'s gap). The correction for images puts its whole charge at the H, which by a model of two point charges lowers its level by about 0.02 eV.", "lab_check": "We found no measured thermodynamic level or formation energy of this defect in an amorphous film, so those and their trends with composition are unchecked. r²SCAN and HSE06 make H a shallow donor in crystalline ZnO, In₂O₃ and β-Ga₂O₃, as H or muonium is observed to be, while DD-PBE0 and HISS put its (+1/−1) level 0.3 eV under β-Ga₂O₃'s conduction edge. In dense amorphous InGaZnO₄ each method makes the lowest H⁺ stabler than the lowest H⁻ up to the conduction edge, in all eight cells, and in HSE06 no neutral atom was stable at any of 58 sites, as measured carriers and muons imply. A hydroxyl beside two trapped electrons, which was searched after that check, is stabler than the cell's lowest H⁺ at the edge in one of them in DD-PBE0 and HISS, and in none in r²SCAN or HSE06. With no bar set, H⁻'s filled level there (at the 50 or so sites where it stood out from the valence band) was on average 27% shallower in HSE06 than a measured state that grows with H but may be OH's, and 3 to 6% deeper in HISS and DD-PBE0. Five of hydrogen's harmonic wavenumbers in crystalline ZnO and In₂O₃ were 5.3% from measured ones in r²SCAN (root mean square, with the stretches' anharmonicity taken out), which just misses our bar of 5%. HSE06's gap of amorphous InGaZnO₄ is 21% under measured ones, and DD-PBE0's and HISS's are 8 to 9% over.", "cell": {"atoms": "In36 Ga18 Zn18 O99", "side_Å": 13.11, "film's_density_g/cm³": 6.1}, "site": "cell 7, site 160, an O that was chosen at random, apart from its cell's others", "cell's_gap_eV": {"r²SCAN": 1.35, "HSE06": 2.47, "DD-PBE0": 3.33, "HISS": 3.39, "HSE06, relaxed": 2.51}, "calculated_static_permittivity_in_the_correction": 13.8, "charges": [{"charge": "+1", "starting_structures": "55, of which 10 went to another place or bonding", "hydrogen_is": "a hydroxyl", "hydrogen": [{"nearest_O_Å": 0.981, "next_O_Å": 2.0, "between_those_O_Å": 2.93, "nearest_O's_metals": "Ga at 1.88 Å (4 O), Ga at 1.92 Å (5 O)", "Bader_charge_e": 0.63}], "from_the_chosen_site_Å": 3.4, "film's_change": {"furthest_move": "Ga by 1.27 Å", "move_over_0.5_Å": "1 Ga and 1 O", "bonds_broken": "1 Ga–O", "bonds_made": "1 Ga–O"}, "atoms_within_3.5_Å_xyz": "H 0.00 0.00 0.00; O -0.36 -0.48 0.77; O 0.20 1.50 -1.31; Ga -1.98 0.23 1.42; Ga 0.40 -2.13 1.39; Ga -1.10 0.88 -2.41; O -1.84 1.95 0.98; O 0.17 -2.91 -0.35; In -0.29 3.06 0.02; O -1.17 -1.00 -2.68; Zn 3.03 -0.40 0.51; O 2.86 1.22 -0.41; O 2.22 -2.10 1.06; Ga -0.77 -2.68 -1.85; O 1.85 -0.23 -2.78; O -0.37 1.10 3.23; Ga 2.34 1.42 -2.12", "H's_wavenumbers_cm⁻¹": [3425, 1070, 649], "formation_energy_eV": {"r²SCAN": -1.16, "HSE06": -1.03, "DD-PBE0": -0.69, "HISS": -0.82, "HSE06, relaxed": -0.98}, "of_which_the_images'_correction_in_r²SCAN_eV": 0.1, "to_add_for_a_free_energy_eV": {"for its H, against 0.05 bar of H₂": {"100 °C": 0.43}}}, {"charge": "0", "searched_without": "any start from the hydroxyl beside trapped electrons, which with one electron may be a form too, and the lowest", "starting_structures": "2, of which 1 trapped their charge elsewhere in the film and 1 gave electrons to the conduction band", "no_form": "r²SCAN found none here, and the hybrids weren't tried."}, {"charge": "−1", "searched_as": "H⁻ on metal", "starting_structures": "45, of which 15 went to another place or bonding and 8 gave electrons to the conduction band", "hydrogen_is": "H on metal", "hydrogen": [{"nearest_O_Å": 2.483, "its_metals": "Ga at 1.69 Å (4 O), Ga at 1.71 Å (4 O)", "Bader_charge_e": -0.47}], "from_the_chosen_site_Å": 2.67, "film's_change": {"furthest_move": "O by 1.61 Å", "move_over_0.5_Å": "2 O and 1 Ga", "bonds_broken": "2 Ga–O", "bonds_made": "2 In–O and 1 Ga–O"}, "atoms_within_3.5_Å_xyz": "H 0.00 0.00 0.00; Ga -1.52 0.65 0.33; Ga 0.50 -1.60 0.35; O 0.69 -0.94 2.19; O -2.13 -0.10 -1.31; O -0.30 1.52 2.07; O 0.20 -2.25 -1.41; O 2.33 -1.58 -0.04; Ga 1.40 0.80 2.32; O -2.37 -0.23 1.70; O -1.70 2.38 -0.13; Ga -1.38 0.98 -2.62; O 0.11 2.04 -2.50; Zn 3.21 0.12 -0.58; O 2.86 1.17 1.24; O -0.36 -3.11 1.18; Zn -1.24 0.03 3.18", "H's_wavenumbers_cm⁻¹": [1668, 989, 880], "formation_energy_eV": {"r²SCAN": 1.39, "HSE06": 1.36, "DD-PBE0": 0.99, "HISS": 1.09, "HSE06, relaxed": 1.31}, "of_which_the_images'_correction_in_r²SCAN_eV": 0.09, "a_lower_form_one_hop_away": {"hop": "H moves among the metals", "barrier_in_r²SCAN_eV": 0.76, "formation_energy_eV": {"r²SCAN": 1.06, "HSE06": 0.92, "DD-PBE0": 0.55, "HISS": 0.52, "HSE06, relaxed": 0.88}}, "to_add_for_a_free_energy_eV": {"for its H, against 0.05 bar of H₂": {"100 °C": 0.34}}}, {"charge": "−1", "searched_as": "a hydroxyl beside two trapped electrons", "starting_structures": "95, of which 61 gave electrons to the conduction band and 11 went to another place or bonding", "hydrogen_is": "a hydroxyl", "hydrogen": [{"nearest_O_Å": 0.975, "next_O_Å": 2.05, "between_those_O_Å": 3.02, "nearest_O's_metals": "Ga at 1.92 Å (5 O), Zn at 2.03 Å (5 O), In at 2.35 Å (4 O)", "Bader_charge_e": 0.6}], "trapped_electrons": {"of_the_highest_filled_level": "In with 4 O has 17% (and gains 0.69 e), Ga with 3 O has 12% (and gains 0.50 e)", "closest_of_those_metals": "In–Ga at 2.77 Å, against 3.39 in the perfect film"}, "from_the_chosen_site_Å": 3.39, "film's_change": {"furthest_move": "O by 3.01 Å", "move_over_0.5_Å": "4 O, 3 Zn and 1 Ga", "bonds_broken": "3 In–O, 1 Ga–O and 3 Zn–O", "bonds_made": "4 In–O, 2 Ga–O and 3 Zn–O"}, "atoms_within_3.5_Å_xyz": "H 0.00 0.00 0.00; O -0.50 0.82 0.16; O 1.27 -1.59 -0.26; Ga 0.32 2.19 -0.91; O -1.70 -1.27 -1.31; Zn -0.17 1.65 1.98; Ga -0.29 -2.41 -0.91; Ga 2.26 -0.19 -1.27; O 2.49 0.49 0.58; In -2.82 0.43 0.17; O 1.55 1.40 -1.98; In 2.24 -1.14 1.88; O -1.05 1.59 -2.60; O 1.25 2.91 0.68; O -2.23 1.68 1.86; O -0.87 -3.21 0.63", "H's_wavenumbers_cm⁻¹": [3536, 985, 727], "trapped_electrons'_Kohn–Sham_level_eV": {"r²SCAN": -1.06, "HSE06": -1.79, "DD-PBE0": -2.6, "HISS": -2.45}, "formation_energy_eV": {"r²SCAN": 0.8, "HSE06": 0.78, "DD-PBE0": 0.43, "HISS": 0.71}, "of_which_the_images'_correction_in_r²SCAN_eV": 0.05, "relaxed_at_+1,_in_r²SCAN_at_the_lower_cutoff": {"over_the_form_given_at_+1_eV": 1.85, "film's_furthest_atom_from_its_first_place_Å": 2.9}}], "level_(+1/−1)_from_the_conduction_edge_eV": {"r²SCAN": 0.98, "HSE06": 0.91, "DD-PBE0": 0.56, "HISS": 0.77}, "that_level_with_each_form_at_−1_eV": {"searched as H⁻ on metal": {"r²SCAN": 1.27, "HSE06": 1.2, "DD-PBE0": 0.84, "HISS": 0.96, "HSE06, relaxed": 1.15}, "searched as a hydroxyl beside two trapped electrons": {"r²SCAN": 0.98, "HSE06": 0.91, "DD-PBE0": 0.56, "HISS": 0.77}}, "that_level_with_the_lower_forms_one_hop_away_eV": {"r²SCAN": 0.98, "HSE06": 0.91, "DD-PBE0": 0.56, "HISS": 0.67}, "stable_charge_at_the_conduction_edge,_before_any_hop": {"r²SCAN": "+1", "HSE06": "+1", "DD-PBE0": "+1", "HISS": "+1"}, "those_methods_agree_on_it": true, "notes": ["In the second form at −1, relaxing in HSE06 led to another structure, with a move of 0.7 Å, so that has no value.", "In the second form at −1, the film doesn't go back once the defect is undone, but in r²SCAN stays 0.73 eV over where it began."], "note_on_the_runs": "A run of rough relaxations has up to four, with the time of all and the steps of the longest.", "run_times": ["rough r²SCAN relaxations of a search, in our DFT code, 31 runs (171 to 172 atoms): 73 to 929 s each on 8 vCPUs (AMD EPYC, Intel Xeon).", "relaxations with a learned potential, and not DFT, 2 runs (172 atoms): 3 to 6 s each on one shared H100.", "r²SCAN relaxation and single point, in our DFT code, 5 runs (171 to 172 atoms): 194 to 494 s each on 8 vCPUs (AMD EPYC, Intel Xeon).", "single points in HSE06, DD-PBE0, HISS, with the search for lower states, in our DFT code, 3 runs (171 to 172 atoms): 38 to 56 s each on one H200.", "HSE06 relaxation and single point, in our DFT code, 3 runs (171 to 172 atoms): 22 to 25 s each on one H200.", "r²SCAN force constants by finite differences, in our DFT code, 3 runs (172 atoms): 249 to 819 s each on 8 vCPUs (AMD EPYC, Intel Xeon).", "the molecule H₂ in each method, in our DFT code (2 atoms): 179 s on 8 vCPUs (AMD EPYC).", "rough r²SCAN relaxations of a search, in our DFT code, 26 runs (171 to 172 atoms): 176 to 3,669 s each on 4 vCPUs (AMD EPYC, Intel Xeon).", "single points in HSE06, DD-PBE0, HISS, with the search for lower states, in our DFT code (172 atoms): 42 s on one H100.", "HSE06 relaxation and single point, in our DFT code (172 atoms): 35 s on one H100.", "r²SCAN relaxation and single point, in our DFT code (171 atoms): 12 s on one H200.", "single points in r²SCAN, HSE06, DD-PBE0, HISS, with the search for lower states, in our DFT code (171 atoms): 121 s on one H200.", "single points in HSE06, with the search for lower states, in our DFT code (171 atoms): 41 s on one H200."]}